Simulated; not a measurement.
{"formula": "Zr3NbZn2", "space_group": "Cmmm", "property": "plasma frequency and Fermi velocity", "method": {"name": "r²SCAN", "program": "The DFT code and BoltzTraP2 26.3.1", "known_error": "In our tests on 28 metals, its plasma frequencies missed the measured ones by 13% in the median and were mostly too high, most of all in the magnets Fe and FeSn, at 1.7 and 2.6 times the measured."}, "notes": ["BoltzTraP2 interpolated the bands from 1050 irreducible k-points. The sums over the Fermi surface are at 300 K, without spin–orbit coupling. The plasma frequency is Drude's, unscreened. All electrons are taken to have one mean free path λ, which isn't calculated. Correlations that make electrons heavier are left out."], "structure": {"cell": {"a": 4.823, "b": 14.478, "c": 6.571}, "sites": [["Zr", "4k", 0, 0, 0.2494], ["Zr", "8n", 0, 0.3342, 0.249], ["Nb", "4i", 0, 0.166, 0], ["Zn", "2b", 0.5, 0, 0], ["Zn", "2c", 0.5, 0, 0.5], ["Zn", "4j", 0, 0.1668, 0.5]], "relaxed_in": "r²SCAN", "starting_structure": "a calculated one from the Alexandria database"}, "values": {"plasma_frequency_eV": 2.51, "rms_fermi_velocity_1e5_m_per_s": 2.17, "resistivity_times_mean_free_path_1e-16_ohm_m2": 18.1, "lowest_plasma_frequency_eV": 2.44, "highest_plasma_frequency_eV": 2.61, "resistivity_times_mean_free_path_along_best_axis_1e-16_ohm_m2": 17.0, "resistivity_times_mean_free_path_along_worst_axis_1e-16_ohm_m2": 19.4}, "ground_state": {"method": "r²SCAN", "program": "dft", "energy_above_hull_meV_per_atom": 58, "magnetic_order": "none"}, "notes_on_the_results": {"notes": ["The plasma frequency is 2.61 eV along a, 2.48 along b and 2.44 along c, with a root mean square of 2.51. On their own k-mesh, these sums have 0.98 states per eV and atom at the Fermi level.", "The resistivity times λ is 17.0 × 10⁻¹⁶ Ω m² along a, 18.0 along b and 19.4 along c, with a harmonic mean of 18.1."]}, "run_times": {"this_property": ["r²SCAN single point with band energies, 7 runs (12 atoms, 192 k-points): from 12 s (bands at 168 k-points) to 37 s (bands at 1,050 k-points) on 16 vCPUs, summing to 2.1 min.", "BoltzTraP2, band interpolation and Boltzmann transport, 4 runs (12 atoms): from 3 s (8 bands, 70 irreducible k-points) to 9 s (9 bands, 1,050 irreducible k-points) on 4 vCPUs, summing to 18 s.", "Together these used 35 vCPU-minutes."]}}